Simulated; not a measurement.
{"what": "Modifying a surface, as before an etch: added Br, on bare NiSi(010), in the setting Pnma, whose b is the shortest axis", "coverage": "4 Br atoms in the cell, which is 3.5 per nm², or 1 for each (1×1) cell of the unreconstructed face", "series": "The coverage changes, through 1, 4, 8, 12 and 16 in the cell.", "method": "Plane-wave PAW DFT in our DFT code, with a smooth cutoff centred on 570 eV, a shifted 3×3 mesh, a dipole correction, and Gaussian smearing of 0.2 eV, extrapolated to zero. Slabs and gases were relaxed in r²SCAN+rVV10. RPBE and rev-vdW-DF2 are single points on the r²SCAN+rVV10 structures and lattice, and of those only rev-vdW-DF2 has dispersion. The cell keeps the untreated lattice, so a modified layer can be strained. Energies have no zero-point, thermal or spin–orbit terms, and none is a barrier. Each slab's energy had a search for lower electronic states, spin-polarised ones included. Each gas is the lowest of a few shapes, in each functional's own lowest spin, which needn't be the measured ground state.", "starting_surface": "Ni₄₀Si₄₀, over 112.9 Å². The slab was cut from the bulk crystal, with 5 atomic layers. The lowest 2 are held at the bulk's places. This five-layer slab takes a (1×2) distortion of up to 0.5 Å, which is calculated and not a measured one, and an adsorbate can change it.", "search": "Basin hopping with short anneals, on the learned potentials PET-MAD-XS and PET-MAD-S (1.6), which have no spin, tried 6,505 structures, with the added atoms on the surface, in its bonds and beneath it. From the lowest, 200 more were tried on another learned potential. The lowest structures with other added elements were also tried here, first on a learned potential. The surface's own atoms could move, but none was added or lost. A structure didn't count if a molecule had come off, if two like added atoms had bonded, if one lay among the held atoms, or if it stood over 6 Å above the starting top. DFT calculated 20 of them and relaxed 7, with PET-MAD-S choosing the optimiser's steps. DFT ranked them without spin, apart from the few that had a search for lower states. The lowest in this cell needn't be the real surface's form, nor one that it can reach.", "known_errors": "This surface's values haven't been checked against measurements. On elemental metals, r²SCAN+rVV10 overbound 14 measured adatoms by a mean 12% of their bonds (0.41 eV), and RPBE erred by 5%. Against nine measured enthalpies of reactions among main-group gases, the bare electronic energies were off by a mean 2% (0.16 eV) in r²SCAN+rVV10, 8% in RPBE, 5% in rev-vdW-DF2 and 2% in HSE06. Against four of tungsten's fluorides, which also lack spin–orbit coupling, r²SCAN+rVV10 overbound by a mean 7% (0.9 eV). Removal energies haven't been checked against measurements, and aren't etch rates. They can jump by several eV between coverages, with how well the hole heals. Of about 1,600 whose remaining atoms another calculation also reached, a fifth were over 10% lower with the rest in its lowest known form. RPBE's removal energies can be far below the others'. In one test each on Si, TiN and HfO₂, relaxing the slabs in RPBE at its own volume raised them by 1, 5 and 19% (up to 0.65 eV), which closed under a fifth of that difference. A second search, twice as hard and from another seed, ended over 0.05 eV a cell above or below the first in 3 of 78 plain overlayers, and in 33 of 76 rebuilt layers. Those 33 differed by a median 3% of the mean reaction energy (0.04 eV), and four by over 10%. On the same structures and one k-point, VASP differed from our DFT code by a mean 0.7% in both 173 reaction energies (0.01 eV) and 100 removal energies (0.03 eV).", "lowest_structure_in_r²SCAN+rVV10": "The added atoms lie on the surface, and break none of its back bonds. These changes count from a shifted, turned or mirrored copy of the starting surface, which is nearer to this structure.", "reaction_energies_eV (negative is downhill)": [{"reaction": "1/2 Br₂(g) → Br(surface)", "mean_from_the_starting_surface": {"r²SCAN+rVV10": -2.1, "RPBE": -1.52, "rev-vdW-DF2": -1.86}, "methods_on_its_sign": "they agree", "mean_from_1_to_4_in_the_cell": {"r²SCAN+rVV10": -2.05, "RPBE": -1.47, "rev-vdW-DF2": -1.82}}, {"reaction": "Br(g) → Br(surface)", "mean_from_the_starting_surface": {"r²SCAN+rVV10": -3.27, "RPBE": -2.64, "rev-vdW-DF2": -3.1}, "methods_on_its_sign": "they agree"}, {"reaction": "HBr(g) → Br(surface) + 1/2 H₂(g)", "mean_from_the_starting_surface": {"r²SCAN+rVV10": -1.58, "RPBE": -1.05, "rev-vdW-DF2": -1.42}, "methods_on_its_sign": "they agree"}], "taking_off_an_atom": {"about": "The energy to take one atom of the surface into the gas, alone or with ligands from within 5 Å. PET-MAD-S ranked up to 12 unlike atoms that have enough within that reach, mostly with only their own and the nearest others, and DFT relaxed what the easiest of those left behind. That had no further search, so each value is an upper bound on its reaction's energy in this cell. A lone atom was taken from a modified site. Bonds and moves are net changes, since a like atom can drop into the hole. Only these products were tried.", "from_this_surface": [{"leaves_as": "NiBr₂(g)", "its_unpaired_electrons_in_r²SCAN+rVV10": 2, "energy_eV": {"r²SCAN+rVV10": 4.62, "RPBE": 3.42, "rev-vdW-DF2": 4.68}, "methods_on_the_sign": "they agree", "bonds_cut": {"Ni–Si": 4, "Si–Br": 2}, "its_ligands": "It had none of its 2 ligands, and took 2 from other atoms.", "atoms_tried": 2, "largest_move_of_the_rest_Å": 0.71}], "from_the_starting_surface": [{"leaves_as": "Ni(g)", "its_unpaired_electrons_in_r²SCAN+rVV10": 2, "energy_eV": {"r²SCAN+rVV10": 5.79, "RPBE": 5.2, "rev-vdW-DF2": 5.89}, "methods_on_the_sign": "they agree", "bonds_cut": {"Ni–Si": 4}, "atoms_tried": 3, "largest_move_of_the_rest_Å": 0.39, "with_the_rest_in_its_lowest_known_form": {"about": "Another calculation reached a lower structure of the remaining atoms, by taking NiO off the surface with added O (1 in the cell). Getting there from this one may take several hops, which weren't calculated.", "energy_eV": {"r²SCAN+rVV10": 5.63, "RPBE": 5.11, "rev-vdW-DF2": 5.75}}}]}, "the_modified_layer": {"about": "All in r²SCAN+rVV10, as means over each group. For the surface's own atoms, two numbers are the values before and after the modification. Bonds are judged by distance. A back bond joins two of the starting surface's atoms, other than H and terminal groups, and counts as broken once it's 25% longer or another atom has gone into it. ICOHP (more negative for a stronger covalent bond, and not a bond energy) and the bond order ICOBI come from our DFT code's own, still provisional projection, and compare only between bonds of the same elements. Bader's charges are left out where their basins are in doubt. Löwdin's depend on the projection, and show only trends.", "added_atoms": [{"atoms": "4 Br, bonded to 1 Si", "height_over_those_Å": 2.2, "Bader_charge_e": -0.65, "Löwdin_charge_e": -0.14, "Br–Si": {"length_Å": 2.248, "ICOHP_eV": -6.04, "ICOBI": 0.86}}], "lowest_and_highest_added_atom_over_the_starting_top_Å": [2.31, 2.31], "mean_distance_to_the_nearest_like_added_atom_Å": {"Br": 3.6}, "the_surface's_atoms": [{"atoms": "4 Si, bonded to 1 Br of the added atoms", "rise_Å": 0.11, "Bader_charge_e": [0.28, 0.79], "change_of_Löwdin_charge_e": 0.22, "back_bonds_an_atom": {"before": 5.0, "kept": 5.0}, "kept_back_bonds": {"to": "Ni, Si", "length_Å": [2.349, 2.388], "ICOHP_eV": [-2.53, -2.34], "ICOBI": [0.413, 0.36]}}], "broken_back_bonds_in_the_cell": 0}, "levels_eV": {"work_function_before_and_after": {"r²SCAN+rVV10": [4.78, 5.18], "RPBE": [4.55, 4.94], "rev-vdW-DF2": [4.87, 5.23]}, "its_change": {"r²SCAN+rVV10": 0.39, "RPBE": 0.39, "rev-vdW-DF2": 0.36}}, "other_structures": {"others_that_r²SCAN+rVV10_relaxed_to_within_0.01_to_0.2_eV_a_cell": 0}, "structure": {"about": "Relaxed in r²SCAN+rVV10, in Cartesian Å, and without its 32 deepest atoms.", "cell": [[10.179, 0.0, 0.0], [0.0, 11.095, 0.0], [0.0, 0.0, 26.0]], "added": ["Br 4.55 5.66 10.93", "Br 7.10 8.21 10.93", "Br 9.65 5.66 10.93", "Br 2.02 8.21 10.93"], "others": ["Si 1.58 8.32 8.72", "Si 6.67 8.32 8.72", "Si 9.22 5.55 8.72", "Si 4.13 5.55 8.72", "Ni 4.97 9.79 8.57", "Ni 2.42 4.08 8.57", "Ni 7.51 4.08 8.57", "Ni 10.06 9.79 8.57", "Si 6.81 1.85 8.50", "Si 4.26 0.92 8.50", "Si 9.35 0.92 8.50", "Si 1.72 1.85 8.50", "Ni 2.47 10.57 8.44", "Ni 5.01 3.30 8.44", "Ni 10.10 3.30 8.44", "Ni 7.56 10.57 8.44", "Ni 5.10 7.23 7.31", "Ni 7.64 6.64 7.31", "Ni 0.01 7.23 7.31", "Ni 2.55 6.64 7.31", "Si 3.46 8.84 7.21", "Si 6.01 5.03 7.21", "Si 8.55 8.84 7.21", "Si 0.92 5.03 7.21", "Si 5.97 10.72 6.87", "Si 3.42 3.15 6.87", "Si 8.51 3.15 6.87", "Si 0.88 10.72 6.87", "Ni 0.02 1.70 6.50", "Ni 5.11 1.70 6.50", "Ni 7.66 1.07 6.50", "Ni 2.57 1.07 6.50", "Si 9.26 6.16 5.45", "Si 4.17 6.16 5.45", "Si 6.71 7.71 5.45", "Si 1.62 7.71 5.45", "Ni 5.03 9.23 5.38", "Ni 7.57 4.64 5.38", "Ni 10.12 9.23 5.38", "Ni 2.48 4.64 5.38", "Ni 7.55 9.91 5.37", "Ni 5.00 3.96 5.37", "Ni 10.09 3.96 5.37", "Ni 2.46 9.91 5.37", "Si 9.26 0.24 5.15", "Si 6.71 2.53 5.15", "Si 1.62 2.53 5.15", "Si 4.17 0.24 5.15"]}, "run_times": ["r²SCAN+rVV10 relaxation of the starting surface in our DFT code, with other functionals' single points (80 atoms): 3,146 s on 16 vCPUs (Intel Xeon).", "r²SCAN+rVV10 relaxations of a gas in our DFT code, with other functionals' single points, 6 runs (1 to 3 atoms): 29 to 1,673 s each on 8 vCPUs (AMD EPYC).", "r²SCAN+rVV10 relaxations with the treatment undone, in our DFT code (80 atoms): 195 s on 32 vCPUs (AMD EPYC 9755).", "r²SCAN+rVV10 relaxations of the surfaces that products leave behind, in our DFT code, with other functionals' single points, 2 runs (79 to 81 atoms): 815 to 851 s each on 32 vCPUs (Intel Xeon).", "basin hopping on the learned potentials PET-MAD-XS and PET-MAD-S (1.6), 2 runs (84 atoms): 938 to 1,009 s each on 16 vCPUs (Intel Xeon).", "random changes to structures, with no calculation: 8 s on 4 vCPUs (AMD EPYC).", "relaxations with a learned potential, and not DFT, 2 runs (84 atoms): 1 to 24 s each on one shared H100.", "r²SCAN+rVV10 relaxations of a coverage's candidates in our DFT code, with other functionals' single points (84 atoms): 5,931 s on 32 vCPUs (AMD EPYC 9755)."]}